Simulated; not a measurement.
{"formula": "Zr2TaIn", "space_group": "P4/mmm", "property": "relaxed structure and formation energy", "method": {"name": "r²SCAN", "program": "dft", "known_error": "On alloys and other crystals with few anions or none in our tests, it missed measured formation enthalpies by 0.05 eV per atom and volumes by 1.5% on average. Its competing phases and elements may have used any of our builds. Put on one zero, their energies agreed within 0.13 meV per atom in nine of ten, but about one magnetic run in fifty ended in another state."}, "notes": ["A learned potential took the relaxation's first steps, and DFT finished it. No distortion of lower symmetry was looked for, except any that an order of spins or orbitals brings, so the crystal may be unstable against one.", "The values with spin–orbit coupling rest on a further run, with no atom moved. All the others leave it out.", "The hull is built from a list of measured and predicted phases of these elements, in the same method. Most of those were relaxed by a learned potential and then loosely by DFT, which in a few left the potential's cell as it was.", "In our tests the cohesive energies of 22 transition metals missed by 0.4 eV per atom on average, and a compound carries its elements' errors in proportion.", "The states at the Fermi level are averaged over about 0.1 eV.", "The formation energy is relative to ω-Zr (lower in r²SCAN than its usual form), bcc Ta and tetragonal In.", "Our list of phases has no other structure of this formula, so none was compared."], "structure": {"cell": {"a": 3.539, "c": 6.809}, "sites": [["Zr", "2g", 0, 0, 0.2345], ["Ta", "1c", 0.5, 0.5, 0], ["In", "1d", 0.5, 0.5, 0.5]], "relaxed_in": "r²SCAN", "before_relaxation": {"source": "a calculated one from the Alexandria database", "space_group": "P4/mmm", "cell": {"a": 3.551, "c": 6.819}, "sites": [["Zr", "2g", 0, 0, 0.2334], ["Ta", "1c", 0.5, 0.5, 0], ["In", "1d", 0.5, 0.5, 0.5]]}}, "values": {"formation_energy_eV_per_atom": -0.171, "energy_above_hull_meV_per_atom": 94, "cohesive_energy_eV_per_atom": 5.6, "band_gap_eV": 0.0, "states_at_fermi_level_per_eV_per_atom": 0.89, "unenhanced_sommerfeld_coefficient_mJ_per_K2_per_mol_of_atoms": 2.1, "density_g_per_cm3": 9.31, "volume_Å3_per_atom": 21.32, "magnetic_order": "none", "formation_energy_with_spin_orbit_eV_per_atom": -0.173, "band_gap_with_spin_orbit_eV": 0.0, "states_at_fermi_level_with_spin_orbit_per_eV_per_atom": 0.88, "dimensions_of_bonding": 3, "is_polar": false, "nearest_neighbours_Å": {"Zr–Ta": 2.97, "Zr–In": 3.09}, "neighbours": {"Zr": "4 Ta at 2.97 Å, 4 In at 3.09 Å and 6 Zr (1 at 3.19, 4 at 3.54 and 1 at 3.62 Å)", "Ta": "8 Zr at 2.97 Å, 2 In at 3.40 Å and 4 Ta at 3.54 Å", "In": "8 Zr at 3.09 Å, 2 Ta at 3.40 Å and 4 In at 3.54 Å"}, "lowest_mixture_of_other_formulas": [{"formula": "Zr5In3", "space_group": "I4/mcm", "share_of_atoms": 0.5, "formation_energy_eV_per_atom": -0.375, "structure_is_by_analogy": true}, {"formula": "Zr3In", "space_group": "Pm-3m", "share_of_atoms": 0.25, "formation_energy_eV_per_atom": -0.298, "structure_is_from": "the Materials Project"}, {"formula": "Ta", "space_group": "P-42_1m", "share_of_atoms": 0.25, "formation_energy_eV_per_atom": -0.01, "lies_below_the_elements_reference": true, "structure_is_from": "the Materials Project"}], "energy_above_that_mixture_meV_per_atom": 94}, "notes_on_the_results": {"notes": ["No lower state came from starting with parallel or opposed spins."]}, "run_times": {"relaxation_and_ground_state": ["The learned potential PET-MAD, first guess at the structure, which DFT may not use (4 atoms): 12 s on 4 vCPUs (AMD EPYC).", "r²SCAN single point, 12 runs: from 5 s (4 atoms, 100 k-points, spin-polarised) to 19 s (8 atoms, 250 k-points, spin-polarised, light settings) on 4 vCPUs (AMD EPYC), summing to 1.8 min.", "r²SCAN relaxation (4 atoms, 432 k-points, 4 steps): 9 s on 4 vCPUs (AMD EPYC).", "r²SCAN relaxation (4 atoms, 2,366 k-points, 6 steps): 9 s on 16 vCPUs (AMD EPYC).", "r²SCAN single point with band energies (4 atoms, 512 k-points, bands at 242 k-points): 10 s on 4 vCPUs (AMD EPYC).", "r²SCAN single point with density of states (4 atoms, 1,728 k-points): 13 s on 4 vCPUs (AMD EPYC).", "r²SCAN+SOC single point with density of states (4 atoms, 1,728 k-points): 12 s on 16 vCPUs (AMD EPYC).", "Together these used 16 vCPU-minutes."]}}